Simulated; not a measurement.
{"material": "amorphous Hf₄₇Si₃₉Al₁₄ oxide", "family": "amorphous high-κ oxides", "design": {"base": "Hf", "second": "Al", "second_percent": 14, "third": "Si", "third_percent": 39, "fourth": null, "fourth_percent": 0, "nitrogen": 0}, "nominal_atomic_percent": {"Al": 4.78, "Hf": 16.04, "O": 65.87, "Si": 13.31}, "method": "One cell of this glass, which learned potentials quenched from the melt and DFT then relaxed. One cell's values scatter about the glass's. Springs kept the hot anions from pairing. So fast a quench leaves more disorder than a real glass has, and the composition may really crystallise or unmix. VASP then calculated the cells in r²SCAN+rVV10 at one k-point, without spin. A cell counts as relaxed if no force is over 0.15 eV/Å. A learned potential proposes how the ions follow a strain or a field, and directions in which it slides are pinned. That can leave one cell's modulus a fifth too high. The moduli are Voigt's averages, an upper bound. Neighbours are counted within 1.32 times the cation's usual distance to its three nearest anions, and their means are over the cations. The mean bond length averages each kind of bond's median. The formation energy is from the elements' crystals and molecules, whose runs had their own cutoff and k-meshes, with no correction. The electrons' responses are plain r²SCAN's. The spectrum is of independent electrons on a finer mesh, with the empty bands raised by HSE06's shift. Tauc's line is fitted where α is 30,000 to 200,000 per cm, and no gap is given where it ends well below the cells' lowest transitions. The index is at 633 nm, from ε∞ in a finite field, with that spectrum's dispersion.", "check_against_measurements": {"summary": "Against measurements on dense films and bulk glasses of oxides and oxynitrides, this method's mean error, and its root-mean-square error in a change, were: density 1% low and 5% (45 cases); Young's modulus 18% low and 21% (29 cases); index 1% high and 3% (34 cases); dielectric constant κ 3% low and 37% (76 cases); Tauc gap 13% low and 23% (31 cases, and 1 with no value). Over amorphous materials of all sorts, they were 1% high and 2% for 50 bond lengths, and 1% high and 13% for 53 coordination numbers. No formation energy or thermal conductivity was compared.", "properties": {"density": {"bar": "met", "least_change_taken_as_resolved": "12%"}, "Young's modulus": {"bar": "missed, with an error in a change of 21% (23% among films), against a bar of 11% and 64% for predicting no change", "least_change_taken_as_resolved": "26%"}, "refractive index": {"bar": "missed, with an error in a change of 4.1% among films, against a bar of 3.5% and 19% for predicting no change", "least_change_taken_as_resolved": "7%"}, "dielectric constant κ": {"bar": "missed, with an error in a change of 37% (45% among films), against a bar of 15% and 90% for predicting no change", "least_change_taken_as_resolved": "57%"}, "Tauc gap": {"bar": "missed, with an error in a change of 23%, against a bar of 9% and 39% for predicting no change", "least_change_taken_as_resolved": "26%"}, "mean bond length": {"bar": "missed, with an error in a change of 2.7% among films, against a bar of 2% and 22% for predicting no change", "least_change_taken_as_resolved": "4%"}, "mean coordination number": {"bar": "missed, with an error in a change of 13% (15% among films), against a bar of 10% and 69% for predicting no change", "least_change_taken_as_resolved": "17%"}}}, "atoms_in_the_cell": {"Al": 4, "Hf": 16, "O": 66, "Si": 14}, "density_g_per_cm3": 5.504, "youngs_modulus_gpa": 92.526, "mean_coordination": 4.941, "mean_bond_length_angstrom": 1.897, "formation_energy_ev_per_atom": -3.305, "bulk_modulus_gpa": 61.232, "shear_modulus_gpa": 37.065, "failures": [], "structure_from_the_learned_potential": {"cubic_cell_side_angstrom": 11.043, "positions_angstrom": {"Al": [[7.054, 10.436, 6.496], [7.056, 6.131, 1.715], [10.854, 10.45, 10.525], [8.413, 1.369, 8.077]], "Hf": [[2.36, 8.286, 0.171], [9.712, 6.191, 3.243], [1.651, 4.213, 7.902], [2.513, 9.802, 6.54], [4.983, 9.663, 9.047], [1.634, 6.758, 2.909], [7.487, 10.962, 10.931], [6.644, 0.112, 3.357], [7.456, 3.978, 4.211], [5.616, 7.524, 6.8], [4.901, 1.538, 7.912], [5.52, 8.89, 1.153], [0.402, 5.035, 0.265], [9.152, 9.145, 8.385], [9.29, 9.076, 2.234], [8.109, 3.577, 0.583]], "O": [[1.021, 2.712, 6.798], [8.508, 7.696, 9.514], [10.211, 3.395, 0.674], [3.305, 5.309, 7.808], [6.537, 9.286, 7.724], [9.138, 8.07, 4.181], [3.749, 2.686, 9.133], [3.953, 2.455, 1.472], [4.011, 9.389, 10.903], [9.358, 10.016, 0.413], [4.112, 8.734, 7.261], [3.724, 11.0, 7.962], [3.379, 5.825, 3.291], [7.943, 5.465, 8.374], [7.283, 3.859, 6.247], [4.974, 3.997, 4.519], [6.285, 5.643, 3.36], [1.418, 2.509, 1.554], [8.888, 10.713, 3.555], [7.443, 7.349, 6.056], [0.071, 1.095, 10.751], [9.978, 7.635, 6.706], [10.957, 7.95, 2.426], [4.769, 6.538, 5.344], [1.769, 6.475, 0.847], [2.625, 0.258, 2.385], [6.475, 9.209, 10.472], [1.042, 9.579, 0.274], [2.76, 8.555, 2.301], [5.997, 0.762, 1.249], [1.279, 4.199, 9.806], [9.862, 1.273, 7.221], [8.173, 2.017, 3.888], [5.827, 3.055, 10.821], [8.443, 10.929, 9.078], [10.859, 9.652, 8.967], [6.604, 3.223, 2.041], [4.858, 9.953, 2.81], [8.194, 2.961, 8.742], [10.279, 1.314, 2.269], [8.252, 1.686, 0.268], [4.256, 5.128, 10.213], [1.478, 8.138, 6.573], [4.165, 2.098, 6.162], [1.1, 0.104, 6.547], [5.356, 1.56, 3.849], [6.375, 10.145, 4.967], [8.417, 7.276, 1.91], [10.696, 1.444, 4.8], [0.554, 5.652, 7.18], [2.932, 9.867, 4.63], [6.911, 1.031, 7.1], [0.473, 6.607, 4.675], [7.419, 5.488, 10.954], [8.979, 5.08, 4.67], [5.795, 0.429, 9.473], [5.603, 7.022, 1.305], [5.81, 3.769, 8.354], [5.312, 6.863, 8.633], [2.873, 2.465, 3.839], [8.69, 9.684, 6.369], [8.411, 4.8, 2.231], [7.259, 9.776, 1.864], [9.887, 5.698, 10.36], [0.265, 5.276, 2.398], [2.847, 7.355, 9.501]], "Si": [[7.376, 4.042, 7.839], [8.423, 6.131, 9.782], [3.25, 9.954, 3.072], [11.004, 1.988, 1.005], [5.526, 2.305, 1.234], [0.426, 6.973, 6.282], [3.87, 6.214, 9.026], [2.693, 1.885, 2.33], [8.759, 8.153, 5.71], [9.568, 1.16, 3.706], [4.302, 2.497, 4.63], [0.162, 1.398, 6.376], [4.772, 5.585, 4.062], [4.84, 3.731, 9.697]]}}, "structure_relaxed_by_dft": {"cubic_cell_side_angstrom": 11.001, "positions_angstrom": {"Al": [[7.058, 10.399, 6.504], [6.973, 6.069, 1.694], [10.806, 10.424, 10.456], [8.38, 1.408, 8.073]], "Hf": [[2.325, 8.308, 0.218], [9.648, 6.14, 3.216], [1.788, 4.143, 7.91], [2.501, 9.768, 6.557], [4.98, 9.52, 9.036], [1.615, 6.703, 2.898], [7.462, 10.931, 10.887], [6.686, 0.137, 3.357], [7.4, 3.899, 4.133], [5.656, 7.458, 6.806], [4.841, 1.48, 7.964], [5.524, 8.863, 1.188], [0.326, 5.039, 0.259], [9.101, 9.088, 8.36], [9.262, 9.027, 2.208], [8.202, 3.636, 0.448]], "O": [[1.077, 2.707, 6.777], [8.55, 7.612, 9.528], [10.24, 3.344, 0.734], [3.361, 5.417, 7.757], [6.615, 9.217, 7.741], [9.151, 8.032, 4.151], [3.561, 2.807, 8.959], [3.975, 2.441, 1.524], [4.018, 9.345, 10.9], [9.325, 9.983, 0.383], [4.219, 8.768, 7.098], [3.653, 10.9, 8.054], [3.361, 5.783, 3.279], [7.694, 5.512, 8.278], [7.219, 3.792, 6.175], [4.906, 3.988, 4.59], [6.25, 5.56, 3.335], [1.459, 2.473, 1.561], [8.901, 10.634, 3.573], [7.451, 7.342, 6.008], [0.104, 1.113, 10.64], [9.972, 7.572, 6.691], [10.913, 7.879, 2.374], [4.797, 6.524, 5.327], [1.699, 6.471, 0.803], [2.621, 0.225, 2.366], [6.494, 9.147, 10.457], [1.023, 9.619, 0.334], [2.749, 8.508, 2.331], [6.016, 0.775, 1.257], [1.255, 4.252, 9.779], [9.803, 1.373, 7.165], [8.194, 1.982, 3.771], [5.647, 2.97, 10.654], [8.443, 10.907, 9.036], [10.828, 9.576, 8.928], [6.609, 3.28, 1.897], [4.858, 9.937, 2.835], [8.115, 3.02, 8.722], [10.309, 1.182, 2.213], [8.211, 1.735, 0.175], [4.193, 5.183, 10.169], [1.516, 8.08, 6.58], [4.173, 1.969, 6.171], [1.069, 0.1, 6.548], [5.467, 1.64, 3.872], [6.395, 10.135, 4.967], [8.333, 7.247, 1.906], [10.701, 1.466, 4.759], [0.651, 5.578, 7.166], [2.898, 9.855, 4.644], [6.862, 1.029, 7.132], [0.489, 6.572, 4.659], [7.189, 5.485, 10.887], [8.91, 5.009, 4.625], [5.767, 0.376, 9.466], [5.517, 6.998, 1.373], [5.697, 3.749, 8.262], [5.239, 7.094, 8.759], [2.892, 2.374, 3.877], [8.712, 9.66, 6.349], [8.403, 4.801, 2.149], [7.262, 9.756, 1.869], [9.571, 5.346, 10.332], [0.255, 5.225, 2.38], [2.754, 7.446, 9.447]], "Si": [[7.26, 4.025, 7.756], [8.217, 6.077, 9.727], [3.25, 9.908, 3.096], [0.03, 1.934, 0.989], [5.528, 2.32, 1.165], [0.472, 6.902, 6.281], [3.815, 6.317, 9.022], [2.72, 1.846, 2.35], [8.783, 8.133, 5.679], [9.596, 1.118, 3.661], [4.321, 2.456, 4.66], [0.174, 1.424, 6.35], [4.747, 5.548, 4.062], [4.711, 3.776, 9.6]]}}, "run_times": ["melt and quench on the learned potential PET-MAD-S 1.6 (with VASP's single points, to correct its pressure), 6 runs (97 to 102 atoms): 2,970 to 7,198 s each on 4 vCPUs (AMD EPYC, Intel Xeon).", "r²SCAN+rVV10 relaxation in VASP, 6 runs (97 to 102 atoms): 327 to 939 s each on 16 vCPUs (AMD EPYC).", "r²SCAN response to a field in VASP, 4 runs (97 to 102 atoms): 1,020 to 2,677 s each on 16 vCPUs (AMD EPYC, Intel Xeon).", "r²SCAN+rVV10 force constants in VASP, 4 runs (97 to 102 atoms): 497 to 695 s each on 16 vCPUs (AMD EPYC, Intel Xeon).", "r²SCAN+rVV10 elastic constants in VASP, 6 runs (97 to 102 atoms): 827 to 1,620 s each on 16 vCPUs (AMD EPYC).", "HSE06 levels in VASP, 4 runs (97 to 102 atoms): 124 to 188 s each on 16 vCPUs (AMD EPYC, Intel Xeon).", "r²SCAN optical spectrum in VASP, 4 runs (97 to 102 atoms): 538 to 654 s each on 16 vCPUs (AMD EPYC, Intel Xeon).", "r²SCAN response to a field in VASP (again, by damped steps, as the Born charges had missed their sum rule) (100 atoms): 1,127 s on 16 vCPUs (Intel Xeon)."]}